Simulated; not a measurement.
{"formula": "AgCuPtO4", "space_group": "Imma", "property": "electric field gradients and quadrupole couplings", "method": {"name": "r²SCAN+U (U = 3 eV on Cu)", "program": "dft", "known_error": "In our tests on 74 crystals, none a known magnet or with a U, 83 quadrupole couplings lay typically 10% from the measured ones, but small ones can be far off, and in four salts with nearly degenerate d orbitals Fe's Mössbauer splittings were mostly 1.6 to 3 times too large."}, "notes": ["The gradients are for atoms at rest. Vzz is the tensor's principal value of largest size. A coupling is the size of eQVzz/h, for the isotope's tabulated quadrupole moment Q (Stone, IAEA, INDC(NDS)-0833, 2021). A site's number counts its element's sites in the structure's order.", "Spin–orbit coupling is left out, which can move the gradients at and beside Pt. In our tests it moved some heavy elements' by next to nothing, and Bi's in Bi₂Se₃ by over half.", "The gradients are those of the magnetic state, whose order, uneven filling of the orbitals or slight distortion can give a site a gradient or an asymmetry that the structure's symmetry forbids. Where it makes a site's atoms differ, the largest is given. An NQR line leaves out the hyperfine field of that order, which would split it.", "The remaining notes are on the crystal's structure and ground state.", "r²SCAN+U can choose the wrong magnetic order, or give one to a crystal that really has none."], "caution": "Some of these results are doubtful; see the notes after them.", "values": {"sites": {"Ag": {"Vzz_1e21_V_per_m2": 5.68, "asymmetry": 0.22}, "Cu": {"Vzz_1e21_V_per_m2": -11.9, "asymmetry": 0.25, "Vzz_axis": "at 89° to its shortest bond (to O)", "isotope": "63Cu", "quadrupole_coupling_size_MHz": 63.2, "highest_NQR_line_MHz": 31.9}, "Pt": {"Vzz_1e21_V_per_m2": null}, "O1": {"Vzz_1e21_V_per_m2": 6.19, "asymmetry": 0.07, "isotope": "17O", "quadrupole_coupling_size_MHz": 3.83, "highest_NQR_line_MHz": 1.15}, "O2": {"Vzz_1e21_V_per_m2": -9.48, "asymmetry": 0.62, "isotope": "17O", "quadrupole_coupling_size_MHz": 5.87, "highest_NQR_line_MHz": 1.65}}}, "structure": {"cell": {"a": 5.61, "b": 6.224, "c": 9.767}, "sites": [["Ag", "4e", 0, 0.25, 0.67], ["Cu", "4c", 0.25, 0.25, 0.25], ["Pt", "4a", 0, 0, 0], ["O", "8h", 0, 0.0453, 0.2027], ["O", "8i", 0.2254, 0.25, 0.9934]], "relaxed_in": "r²SCAN+U (U = 3 eV on Cu)", "starting_structure": "a calculated one from the Alexandria database"}, "ground_state": {"method": "r²SCAN+U", "program": "dft", "energy_above_hull_meV_per_atom": 25, "magnetic_order": "ferrimagnetic"}, "notes_on_the_results": {"notes": ["In 10²¹ V/m², Vzz comes out as −2.13 (asymmetry 0.83) at Pt. That isn't given as a value, since it's what is left of large parts that cancel, on which our codes have disagreed.", "By Löwdin's projections, Cu's d orbitals hold 9.30 electrons, and dxy + dx²−y² − (dxz + dyz)/2 − dz² is −0.60, with z along the axis of Vzz. These counts move charge from anions to cations, so they compare only between sites with like neighbours, and to about 0.03 electron. A positive imbalance makes Vzz more positive, but uneven p orbitals, which aren't counted, often outweigh it.", "At Ag, O1 and O2, a coarser mesh of k-points may change the gradient by up to a quarter, or by 0.04 × 10²¹ V/m² where it is small.", "Where the asymmetry is near 1, Vzz's sign and axis say little.", "The remaining notes are on the crystal's structure and ground state.", "The electrons with a U may settle in several states, and this is the lowest that a search found in this cell.", "The crystal comes out as a metal with its U, which suits insulators: a U favours moments, and an order of charges or orbitals that would open a gap can be missed."]}, "run_times": {"this_property": ["r²SCAN+U single point with electric field gradients, 2 runs (14 atoms, spin-polarised): 44 s (576 k-points) and 66 s (1,200 k-points) on 16 vCPUs (AMD EPYC).", "r²SCAN+U single point (14 atoms, 576 k-points, spin-polarised): 46 s on 16 vCPUs (AMD EPYC).", "Together these used 42 vCPU-minutes."]}}